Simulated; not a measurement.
{"formula": "Pd3Au4In", "space_group": "Immm", "property": "Mössbauer parameters", "of": {"nucleus": "197Au"}, "method": {"name": "r²SCAN", "program": "dft", "known_error": "Those of linear gold(I) were 11 to 38% too small, and those of square-planar gold(III) up to 1.9 mm/s off, most of all where the measured one is near zero."}, "notes": ["Spin–orbit coupling is left out, which can move the gradients at and beside Au and In. In our tests it moved some heavy elements' by next to nothing, and Bi's in Bi₂Se₃ by over half.", "Where the asymmetry is near 1, the signs and Vzz's axis say little."], "caution": "Some of these results are doubtful; see the notes after them.", "structure": {"cell": {"a": 3.963, "b": 4.165, "c": 16.231}, "sites": [["Pd", "2a", 0, 0, 0], ["Pd", "4j", 0.5, 0, 0.3775], ["Au", "4i", 0, 0, 0.2489], ["Au", "4j", 0.5, 0, 0.1244], ["In", "2c", 0.5, 0.5, 0]], "relaxed_in": "r²SCAN", "starting_structure": "a calculated one from the Alexandria database"}, "values": {"sites": {"Au1": {"isomer_shift_mm_per_s": null, "quadrupole_splitting_mm_per_s": -0.14, "Vzz_1e21_V_per_m2": -1.16, "asymmetry": 0.89, "Vzz_axis": "along a"}, "Au2": {"isomer_shift_mm_per_s": null, "quadrupole_splitting_mm_per_s": -0.85, "Vzz_1e21_V_per_m2": -7.99, "asymmetry": 0.16, "Vzz_axis": "along a"}}}, "ground_state": {"method": "r²SCAN", "program": "dft", "energy_above_hull_meV_per_atom": 15, "magnetic_order": "none"}, "notes_on_the_results": {"notes": ["The parameters are for atoms at rest. Velocities are for the γ ray of 77.3 keV. The splitting has the sign of eQVzz, for the ground level's tabulated quadrupole moment Q of +547 mb (Stone, IAEA, INDC(NDS)-0833, 2021). A site's number counts its element's sites in the structure's order.", "At Au1 the isomer shift comes out as −0.11 mm/s.", "At Au1, a coarser mesh of k-points changes the quadrupole splitting by 0.01 mm/s.", "At Au2 the isomer shift comes out as +0.38 mm/s.", "By Löwdin's projections in the DFT code, Au1's d orbitals hold 9.76 electrons, and dxy + dx²−y² − (dxz + dyz)/2 − dz² is 0.00, with z along the axis of Vzz; Au2's d orbitals hold 9.72 electrons, and dxy + dx²−y² − (dxz + dyz)/2 − dz² is −0.02, with z along the axis of Vzz. These counts move charge from anions to cations, so they compare only between sites with like neighbours, and to about 0.03 electron. A positive imbalance makes Vzz more positive, but uneven p orbitals, which aren't counted, often outweigh it.", "The isomer shift is against a source in Pt, from the density at the nucleus by a straight line that is fitted to the measured shifts of 12 sites. It misses those by nearly a fifth of their range, so the shift isn't given as a value.", "The remaining notes are on the crystal's structure and ground state.", "The crystal's relaxation moved far from the starting structure."]}, "run_times": {"this_property": ["r²SCAN single point with electric field gradients (8 atoms, 3,087 k-points): 88 s on 4 vCPUs (Intel Xeon).", "r²SCAN single point with electric field gradients on a coarser k-mesh as a check (8 atoms, 1,600 k-points): 75 s on 4 vCPUs (Intel Xeon).", "r²SCAN single point (8 atoms, 675 k-points): 31 s on 4 vCPUs (AMD EPYC).", "Together these used 13 vCPU-minutes."]}}